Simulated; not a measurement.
{"material": "amorphous Fe₅₆Co₂₀B₁₆Si₈", "nominal_atomic_percent": {"B": 16.0, "Co": 20.0, "Fe": 56.0, "Si": 8.0}, "how_its_cells_were_made": "The learned potential PET-OMat-S 1.0 cooled 4 melts of about 100 atoms (starting temperature 2700 to 3000 K) at 74 to 83 K/ps, with its pressure corrected to DFT's, to 45% of their starting temperature, and then to 300 K in a few ps. VASP, in r²SCAN at one k-point, with collinear spin from a ferromagnetic start, then relaxed each glass's atoms and volume at 0 K. So fast a quench leaves more disorder than a real glass has, and the composition may really crystallise or unmix.", "cell": "Number 3 of 4. One cell's values scatter about the glass's.", "atoms_in_the_cell": {"B": 16, "Co": 20, "Fe": 56, "Si": 8}, "structure": {"method": "A learned potential's quench, relaxed in r²SCAN by VASP.", "cubic_cell_side_angstrom": 10.218, "positions_angstrom": {"B": [[9.07, 5.61, 1.01], [1.82, 9.49, 1.29], [9.81, 6.4, 6.53], [3.63, 0.45, 8.69], [4.68, 7.3, 6.62], [0.83, 1.38, 8.39], [1.41, 7.83, 9.03], [5.74, 3.26, 5.12], [3.65, 1.98, 7.75], [8.87, 7.09, 0.11], [4.43, 7.5, 9.73], [7.39, 1.51, 2.89], [5.07, 2.03, 1.13], [8.59, 10.17, 10.02], [6.87, 0.03, 10.2], [8.54, 0.0, 6.81]], "Co": [[0.42, 9.65, 3.06], [1.78, 9.99, 9.42], [0.68, 6.2, 0.23], [2.7, 7.95, 0.29], [0.16, 5.19, 2.78], [7.71, 3.11, 4.18], [8.76, 8.15, 6.37], [4.91, 7.83, 1.51], [2.17, 8.86, 4.76], [7.33, 0.67, 8.31], [9.8, 7.24, 8.48], [0.74, 5.14, 5.39], [1.06, 3.6, 1.12], [3.69, 3.93, 8.12], [4.55, 8.83, 5.36], [6.2, 8.73, 7.25], [8.66, 5.2, 9.27], [3.74, 1.74, 2.91], [5.61, 6.91, 8.33], [9.37, 4.29, 6.91]], "Fe": [[10.18, 8.78, 0.41], [3.55, 3.35, 1.17], [3.43, 9.36, 2.75], [7.1, 9.76, 5.51], [9.7, 1.68, 6.93], [2.75, 5.61, 1.69], [3.63, 0.41, 0.67], [5.25, 5.35, 2.04], [7.82, 8.45, 8.97], [4.97, 0.48, 6.94], [4.41, 6.95, 3.78], [1.52, 2.86, 6.85], [7.89, 2.99, 8.58], [5.01, 5.25, 6.26], [9.9, 9.78, 8.31], [3.28, 6.34, 8.14], [6.97, 6.93, 2.87], [1.59, 1.3, 1.75], [1.25, 1.32, 4.56], [2.84, 6.92, 5.85], [8.66, 0.08, 1.99], [9.68, 2.34, 2.59], [7.21, 4.37, 6.29], [6.53, 7.24, 5.39], [2.4, 2.15, 9.44], [4.04, 4.22, 3.86], [6.27, 5.07, 4.17], [7.45, 1.87, 6.16], [0.05, 9.77, 5.62], [10.02, 1.41, 10.21], [7.33, 8.54, 1.11], [6.17, 3.76, 0.34], [7.46, 1.85, 0.8], [1.06, 5.5, 7.82], [7.81, 4.64, 2.31], [5.76, 1.23, 4.41], [1.56, 7.65, 2.37], [2.17, 0.48, 6.98], [0.27, 3.43, 8.92], [3.76, 2.59, 5.7], [1.17, 8.1, 6.97], [5.63, 2.79, 7.28], [0.32, 7.39, 4.59], [5.85, 0.34, 1.78], [9.3, 7.25, 2.25], [5.24, 9.34, 9.48], [4.42, 5.56, 10.14], [1.8, 3.41, 3.47], [6.82, 6.35, 0.26], [5.25, 1.63, 9.37], [8.62, 5.85, 4.67], [3.43, 8.67, 7.96], [5.83, 2.98, 2.73], [8.77, 0.88, 4.35], [7.71, 6.34, 7.43], [6.05, 9.02, 3.51]], "Si": [[9.91, 3.18, 4.9], [2.15, 5.9, 3.86], [2.27, 4.63, 9.72], [3.49, 0.51, 4.83], [9.01, 3.55, 0.57], [8.48, 8.58, 3.99], [2.78, 4.65, 6.1], [6.09, 4.76, 8.47]]}}, "density": {"method": "The volume that VASP's r²SCAN gave after the learned potential's quench.", "known_error": "Against 31 measured amorphous metals it was 3% high on average, and its root-mean-square error in a change was 9%.", "g_per_cm3": 7.32}}